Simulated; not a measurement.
{"material": "amorphous SiO₂/largely crystalline HfO₂ with an oxide layer of 75% Dy and 25% Ti", "family": "dipole layers between amorphous silica and largely crystalline hafnia", "design": {"dopant": "Dy", "codopant": "Ti", "share": 25}, "added_cations_1e14_per_cm2": {"Dy": 5.44, "Ti": 1.81}, "method": "Learned potentials made this structure. NEP89 quenched the two films, and PET-MAD relaxed them, and then, with every mass set to 25 u, melted the middle of the stack at 5000 K, held it at 3200 K for 4.5 ps, cooled it to 1400 K in 9 ps and then to 100 K, and relaxed it. r²SCAN in our DFT code at 500 eV (PAW, Γ point, dipole correction) then relaxed it for up to 12 steps, towards 0.12 eV/Å. Atoms tagged 0 stayed where the potentials put them, and those tagged 2 moved as one body. The undoped stacks' and crystalline oxides' values were calculated beforehand in our DFT code, with the same PAW files. A threshold shift is the vacuum step of a blank, which is the same stack with a layer of HfO₂, less this stack's. The learned potential is poor for open 4f shells, so it melted Y in place of Dy, and only the DFT relaxation tells the two apart. There Dy is trivalent, with its 4f electrons held in the core, so their levels are left out of the gap.", "check_against_measurements": "This method missed its check: for six elements, differences between mean shifts were 0.32 V off, where 0.25 was allowed and predicting no change gives 0.44. That supports a large change's direction, and not its size. The other quantities are unchecked. Measured with Dy alone, in other stacks: about −0.25 V from a 1 nm cap, of which an unknown share reached the interface (Van Elshocht et al., Journal of Vacuum Science and Technology B 27, 209, 2009). Measured with Ti alone, in other stacks: about +0.25 V for 1 nm of its oxide (Maeng et al., Applied Physics Letters 96, 082905, 2010).", "limits": "There is no silicon channel, gate metal or fixed charge, and the layer was put at the interface by hand. The potentials have no explicit long-range electrostatics. PET-MAD's energies favour large dipoles more than r²SCAN's do, so it probably exaggerates differences between layers. The slab's free faces can set its gap. The melt's height is fixed by an assumed volume for each oxide, which the added thickness mostly repeats.", "note": "This is one small glass. Its step scatters from glass to glass by 0.6 to 1.2 V, depending on the layer, so only the mean of many is a prediction. A state's shares are as our DFT code divides it among the atoms, and another division would give other shares.", "caution": "Some of these results are doubtful; see the notes after them.", "zero_of_the_shifts": "The blank only adds HfO₂ to HfO₂, which should shift nothing, yet its vacuum step lies 0.26 ± 0.05 V from that of the stack with no layer, for an unknown cause. So the zero of these shifts is unsure by about that much, and those from the blank were mostly more negative than the measured ones. This layer's mean shift is negative from the blank and positive from the stack with no layer, so the calculation doesn't show which way it moves a threshold.", "threshold_shift_of_all_cells_V": {"mean": -0.188, "standard_error": 0.069, "cells": 127, "mean_from_the_stack_with_no_layer": 0.077}, "r2SCAN": {"vacuum_step_hafnia_less_silica_eV": -1.39, "slab_gap_eV": 3.498, "highest_filled_state_shares": {"O": 0.94, "Si": 0.01, "Hf": 0.01, "Dy": 0.05, "Ti": 0.0}, "lowest_empty_state_shares": {"O": 0.2, "Si": 0.01, "Hf": 0.04, "Dy": 0.0, "Ti": 0.76}, "threshold_shift_V": 0.1, "largest_force_left_eV_per_angstrom": 0.101, "dopants": {"Dy": {"effective_coordination_number": 5.0, "oxygen_bond_angstrom": 2.241, "share_of_its_oxygens_on_Si": 0.41, "share_of_its_oxygens_on_Hf": 0.45}, "Ti": {"effective_coordination_number": 3.62, "oxygen_bond_angstrom": 1.825, "share_of_its_oxygens_on_Si": 0.14, "share_of_its_oxygens_on_Hf": 0.57}}, "Si_O_Si_bridges": 44, "oxygens_on_one_Si": 8, "O_O_bonds": 0}, "structure_from_the_learned_potentials": {"cell_angstrom": [10.5, 10.5, 29.0], "elements": "O O O Si O Si Si Si Si O O O Si O O Si O O Si O Si O O Si O Si O Si O Si O O O O O Si O O Si O Si O O O O O O Si O O O O O O O Si O Si Si Si Si O Si O O O O O Si O O O O Hf O Hf Hf O O O O O O O O O Hf Hf O O O Hf O Hf O O O O Hf O Hf O O O Hf O Hf Hf O O O O Hf Hf Hf O Hf Hf O Hf O O O Hf Hf Hf O O O Hf O Hf O O O O O O O O Hf O O O O O Dy O O Ti O O O O O Ti O O Dy Dy Dy O O Dy Dy", "tags": "101001111001011111000011000010001111110101010010000100011110101101010100221221221222211121211122222122112111212212211112111122121221112121111222111111111111111111111", "positions_angstrom": [[5.443, 6.037, 10.887], [8.64, 5.703, 7.464], [2.313, 9.816, 9.083], [5.654, 4.928, 6.654], [6.681, 10.021, 8.764], [6.211, 1.051, 9.01], [0.214, 3.705, 11.578], [4.096, 5.106, 11.134], [1.812, 4.928, 9.145], [6.353, 4.644, 8.101], [8.553, 8.902, 7.346], [1.311, 2.713, 12.215], [1.719, 0.686, 8.445], [8.342, 0.174, 12.18], [6.777, 6.506, 18.094], [9.644, 9.928, 11.394], [4.98, 1.287, 10.009], [0.541, 0.215, 11.654], [2.967, 1.622, 5.876], [2.766, 3.223, 5.565], [8.082, 9.222, 8.843], [2.188, 3.916, 7.934], [7.264, 7.904, 9.688], [1.632, 1.373, 11.344], [8.873, 7.211, 5.317], [7.969, 4.474, 8.311], [9.904, 9.843, 5.305], [2.728, 4.519, 6.518], [9.728, 2.623, 10.863], [0.227, 0.651, 5.846], [0.451, 7.987, 6.686], [4.494, 1.259, 5.382], [7.552, 2.838, 12.1], [9.245, 9.811, 9.804], [8.165, 4.381, 9.897], [2.891, 8.301, 9.365], [1.532, 1.658, 9.732], [5.938, 8.31, 12.017], [8.563, 2.838, 5.923], [3.17, 1.11, 11.794], [8.208, 5.837, 5.893], [7.48, 1.82, 9.684], [2.876, 1.287, 7.47], [4.566, 3.499, 11.542], [8.455, 3.114, 7.537], [5.592, 3.574, 5.789], [3.176, 5.505, 12.407], [9.53, 8.482, 6.132], [0.432, 0.506, 7.462], [6.58, 5.996, 5.846], [1.726, 0.815, 5.184], [3.295, 5.211, 9.737], [4.114, 5.325, 6.78], [0.811, 6.047, 8.473], [7.326, 1.817, 5.508], [5.818, 7.641, 10.519], [7.55, 7.039, 13.685], [4.59, 1.825, 11.48], [6.105, 7.808, 13.586], [1.43, 6.865, 7.221], [7.304, 1.349, 12.766], [1.761, 5.754, 6.07], [8.183, 2.924, 10.611], [0.936, 4.542, 10.407], [8.563, 4.352, 5.237], [2.014, 7.672, 10.568], [5.712, 1.647, 7.621], [4.509, 8.252, 9.727], [5.797, 2.002, 6.05], [9.832, 8.511, 12.13], [2.737, 7.598, 7.851], [9.898, 2.016, 5.542], [8.247, 3.047, 22.003], [9.721, 10.046, 23.387], [7.657, 1.336, 14.324], [9.723, 3.046, 23.388], [1.884, 8.296, 22.284], [6.795, 8.31, 20.043], [0.517, 4.794, 23.755], [2.997, 6.546, 22.0], [7.03, 1.226, 20.161], [5.718, 6.548, 21.806], [8.576, 1.297, 23.816], [3.325, 4.796, 23.814], [8.245, 6.549, 22.004], [5.695, 1.198, 12.522], [5.692, 2.98, 19.7], [2.838, 8.186, 18.304], [0.516, 8.296, 23.758], [4.93, 6.94, 14.196], [5.717, 10.046, 21.806], [5.346, 10.001, 19.573], [4.493, 4.497, 19.354], [0.382, 6.315, 19.753], [0.47, 3.045, 21.8], [5.765, 1.295, 23.763], [2.999, 3.046, 21.999], [8.576, 8.298, 23.816], [4.471, 3.045, 23.39], [4.593, 1.358, 19.422], [7.134, 1.297, 22.291], [3.324, 1.297, 23.813], [4.205, 8.362, 19.961], [1.576, 10.028, 18.009], [7.136, 4.797, 22.29], [8.578, 8.194, 16.342], [5.407, 6.492, 19.626], [0.513, 10.256, 19.648], [0.468, 10.045, 21.801], [9.804, 1.569, 19.456], [0.468, 6.546, 21.801], [8.577, 4.798, 23.815], [8.149, 1.079, 18.492], [7.132, 8.297, 22.293], [1.886, 4.794, 22.284], [1.699, 1.342, 20.194], [7.895, 8.289, 18.181], [1.792, 10.12, 15.931], [9.693, 4.56, 19.61], [4.468, 10.045, 23.391], [9.29, 6.947, 18.761], [7.157, 3.108, 18.169], [1.737, 4.772, 20.166], [8.16, 5.005, 18.346], [1.885, 1.296, 22.284], [9.721, 6.546, 23.387], [9.917, 3.397, 14.713], [5.766, 4.795, 23.76], [1.431, 6.462, 18.085], [4.469, 6.544, 23.39], [5.72, 3.045, 21.806], [5.238, 10.163, 15.968], [0.188, 9.358, 15.147], [1.123, 1.487, 15.759], [3.323, 8.296, 23.812], [1.364, 8.286, 20.032], [0.516, 1.297, 23.755], [8.84, 1.859, 16.716], [9.215, 9.756, 18.827], [3.575, 10.374, 15.075], [0.646, 3.059, 19.671], [2.996, 10.046, 22.0], [8.245, 10.047, 22.003], [5.764, 8.296, 23.765], [6.781, 10.082, 17.928], [6.738, 4.011, 14.921], [2.934, 4.778, 17.774], [4.077, 6.641, 18.106], [10.082, 4.911, 12.414], [7.228, 2.485, 15.723], [5.788, 1.558, 16.207], [4.349, 9.523, 17.68], [10.344, 6.792, 14.276], [6.365, 9.166, 14.542], [6.896, 4.879, 20.174], [10.497, 2.734, 16.201], [9.096, 5.169, 16.609], [1.035, 3.422, 17.741], [0.924, 6.778, 12.225], [0.144, 7.25, 16.331], [8.82, 8.845, 14.211], [2.218, 8.143, 16.369], [3.369, 4.504, 15.786], [8.78, 5.206, 14.306], [4.548, 4.883, 14.214]]}, "structure_after_r2SCAN": {"cell_angstrom": [10.5, 10.5, 29.0], "elements": "O O O Si O Si Si Si Si O O O Si O O Si O O Si O Si O O Si O Si O Si O Si O O O O O Si O O Si O Si O O O O O O Si O O O O O O O Si O Si Si Si Si O Si O O O O O Si O O O O Hf O Hf Hf O O O O O O O O O Hf Hf O O O Hf O Hf O O O O Hf O Hf O O O Hf O Hf Hf O O O O Hf Hf Hf O Hf Hf O Hf O O O Hf Hf Hf O O O Hf O Hf O O O O O O O O Hf O O O O O Dy O O Ti O O O O O Ti O O Dy Dy Dy O O Dy Dy", "tags": "101001111001011111000011000010001111110101010010000100011110101101010100221221221222211121211122222122112111212212211112111122121221112121111222111111111111111111111", "positions_angstrom": [[5.529, 6.034, 10.816], [8.64, 5.703, 7.464], [2.322, 9.817, 9.07], [5.654, 4.928, 6.654], [6.681, 10.021, 8.764], [6.189, 1.038, 9.005], [0.217, 3.686, 11.49], [4.19, 5.097, 11.045], [1.869, 4.959, 9.132], [6.353, 4.644, 8.101], [8.553, 8.902, 7.346], [1.255, 2.687, 12.199], [1.719, 0.686, 8.445], [8.449, 0.138, 12.183], [7.02, 6.545, 17.88], [9.719, 9.903, 11.325], [4.922, 1.213, 9.968], [0.608, 0.191, 11.604], [2.967, 1.622, 5.876], [2.766, 3.223, 5.565], [8.082, 9.222, 8.843], [2.188, 3.916, 7.934], [7.311, 7.9, 9.654], [1.678, 1.374, 11.336], [8.873, 7.211, 5.317], [7.969, 4.474, 8.311], [9.904, 9.843, 5.305], [2.728, 4.519, 6.518], [9.79, 2.651, 10.638], [0.227, 0.651, 5.846], [0.451, 7.987, 6.686], [4.494, 1.259, 5.382], [7.738, 2.803, 12.122], [9.266, 9.84, 9.758], [8.135, 4.391, 9.9], [2.939, 8.316, 9.336], [1.592, 1.67, 9.729], [5.988, 8.321, 11.956], [8.563, 2.838, 5.923], [3.209, 1.162, 11.832], [8.208, 5.837, 5.893], [7.422, 1.827, 9.718], [2.876, 1.287, 7.47], [4.674, 3.487, 11.434], [8.455, 3.114, 7.537], [5.592, 3.574, 5.789], [3.287, 5.48, 12.327], [9.53, 8.482, 6.132], [0.432, 0.506, 7.462], [6.58, 5.996, 5.846], [1.726, 0.815, 5.184], [3.379, 5.232, 9.658], [4.114, 5.325, 6.78], [0.811, 6.047, 8.473], [7.326, 1.817, 5.508], [5.864, 7.641, 10.47], [7.681, 7.057, 13.553], [4.64, 1.815, 11.433], [6.23, 7.813, 13.51], [1.43, 6.865, 7.221], [7.398, 1.319, 12.75], [1.761, 5.754, 6.07], [8.214, 2.919, 10.579], [1.079, 4.601, 10.468], [8.563, 4.352, 5.237], [2.087, 7.656, 10.523], [5.712, 1.647, 7.621], [4.558, 8.259, 9.679], [5.797, 2.002, 6.05], [9.916, 8.462, 11.996], [2.737, 7.598, 7.851], [9.898, 2.016, 5.542], [8.517, 3.09, 21.768], [9.991, 10.089, 23.153], [7.639, 1.277, 14.329], [9.992, 3.089, 23.153], [2.153, 8.339, 22.05], [7.058, 8.36, 19.828], [0.787, 4.837, 23.52], [3.266, 6.589, 21.765], [7.289, 1.281, 19.933], [5.988, 6.591, 21.571], [8.846, 1.34, 23.581], [3.594, 4.839, 23.579], [8.515, 6.592, 21.769], [5.801, 1.204, 12.418], [5.947, 3.008, 19.466], [3.099, 8.234, 18.06], [0.786, 8.34, 23.523], [5.088, 6.916, 14.134], [5.986, 10.089, 21.572], [5.607, 10.038, 19.362], [4.76, 4.534, 19.132], [0.648, 6.354, 19.522], [0.74, 3.088, 21.565], [6.035, 1.338, 23.528], [3.269, 3.089, 21.764], [8.846, 8.341, 23.582], [4.74, 3.088, 23.155], [4.844, 1.39, 19.25], [7.404, 1.34, 22.057], [3.593, 1.34, 23.578], [4.468, 8.393, 19.733], [1.801, 10.081, 17.758], [7.405, 4.84, 22.055], [8.831, 8.17, 16.15], [5.651, 6.528, 19.394], [0.781, 10.295, 19.423], [0.737, 10.088, 21.566], [10.059, 1.583, 19.287], [0.738, 6.59, 21.566], [8.847, 4.842, 23.58], [8.433, 1.07, 18.3], [7.402, 8.34, 22.058], [2.156, 4.837, 22.05], [1.967, 1.379, 19.956], [8.143, 8.316, 17.972], [2.0, 10.174, 15.691], [9.957, 4.6, 19.408], [4.737, 10.088, 23.156], [9.531, 6.974, 18.568], [7.414, 3.158, 17.921], [2.002, 4.804, 19.919], [8.419, 5.049, 18.168], [2.154, 1.339, 22.049], [9.991, 6.59, 23.152], [9.911, 3.328, 14.504], [6.035, 4.838, 23.525], [1.676, 6.503, 17.843], [4.738, 6.588, 23.155], [5.99, 3.088, 21.571], [5.466, 10.309, 15.8], [0.401, 9.35, 14.94], [1.29, 1.535, 15.487], [3.593, 8.339, 23.577], [1.637, 8.326, 19.796], [0.786, 1.34, 23.52], [9.062, 1.841, 16.545], [9.48, 9.775, 18.609], [3.81, 10.509, 14.907], [0.89, 3.083, 19.437], [3.265, 10.089, 21.765], [8.515, 10.09, 21.768], [6.034, 8.339, 23.53], [7.04, 10.114, 17.702], [6.87, 4.056, 14.812], [3.143, 4.803, 17.601], [4.312, 6.67, 17.885], [10.021, 4.878, 12.287], [7.366, 2.577, 15.692], [5.892, 1.728, 16.196], [4.595, 9.597, 17.476], [10.499, 6.758, 14.11], [6.528, 9.166, 14.446], [7.158, 4.911, 19.948], [10.652, 2.761, 15.966], [9.347, 5.13, 16.43], [1.232, 3.434, 17.512], [0.973, 6.686, 12.089], [0.407, 7.311, 16.106], [8.963, 8.843, 14.06], [2.483, 8.213, 16.131], [3.455, 4.516, 15.593], [8.868, 5.223, 14.2], [4.694, 4.866, 14.069]]}, "notes_on_the_results": {"known_limit": "Where our DFT code holds a lanthanide's 4f shell in the core, it uses pslibrary's PAW files with an added f projector. That projector was set by agreement with VASP, so a repeat in VASP isn't wholly independent. "}, "run_times": ["melt and quench of 2 cells with the learned potential PET-MAD, 64 runs (165 atoms): 1,990 to 5,839 s each on 4 vCPUs (AMD EPYC, Intel Xeon).", "r²SCAN relaxation in our DFT code, 128 runs (165 atoms): 114 to 1,464 s each on 16 vCPUs (AMD EPYC, Intel Xeon).", "HSE06 single point in our DFT code, 4 runs (165 atoms): 517 to 882 s each on 16 vCPUs (AMD EPYC)."]}